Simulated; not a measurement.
{"property": "core-level binding energies and their shifts (XPS)", "surface": "bare Ru(0001)", "species": "Mo(C6H6)2 (bis(benzene)molybdenum), after a reaction on the surface. It is split into C12H10Mo (bonded to the surface's Ru) and 2 × H (bonded to the surface's Ru). Within the adsorbate 2 Mo–C and 2 C–H bonds opened.", "structure_from": "r²SCAN+rVV10 in our DFT code relaxed it, after a search with a learned potential. That search was for the whole adsorbate and met this product on the way, so other products may lie lower, and the barrier to it wasn't calculated. In that functional it lies at -3.95 eV from the clean slab and the free adsorbate.", "series": ["Core levels of the products of the adsorption of compounds of Mo on bare Ru(0001), changing the ligands", "Core levels of the products of the adsorption of Mo(C6H6)2 on the close-packed faces of bare metals, changing the metal", "Core levels of the products of the adsorption of Mo(C6H6)2 on the metals, nitrides and oxides that meet in selective deposition, changing the surface", "Core levels of the products of the adsorption of Mo(C6H6)2 on Ru(0001), changing how the surface is ended"], "slab": "The slab was cut from the bulk crystal, with 4 atomic layers. The lowest 2 are held at the bulk's places. Here its cell has 64 Ru, Mo, 12 C and 12 H in all, on 1.01 nm², which makes 0.99 of the added species per nm².", "definition": "A binding energy is the energy that takes one electron out of that atom's core shell, with the other electrons relaxed and the nuclei held, as in the main line of an X-ray photoelectron spectrum (XPS). It counts from the Fermi level. For a shift from a gas, the clean face's work function is added. A shift is this line less the other, so that a positive one is a higher binding energy. Its initial-state part is the change in the depth of the shell's Kohn–Sham level without a hole, and its final-state part is the rest, which is negative where the hole is better screened. Satellites, multiplets and vibrations are left out.", "method": "Plane-wave PAW DFT in VASP 6.6.1, in r²SCAN, RPBE and PBEsol, all on that one structure, with a cutoff of 450 eV, real-space projectors, Gaussian smearing of 0.15 eV, a shifted 3×3 mesh, and the Coulomb kernel cut off across the vacuum. The PAW files are Ru, Mo_sv, C and H. Each energy is the difference of two self-consistent total energies, with and without the hole (ΔSCF). The hole is spherical and has no spin, and the rest of the core is frozen. The runs have no spin. The electron goes to the Fermi level. Our own classical correction, for a charge and its mirror image with the calculated dipole, takes out the repulsion of the hole's periodic images. Charges are Bader's, from critic2, and count the hole's own. They're only a rough guide to a shift, since a hole makes its atom's basin swell, and the border between two atoms of one element moves easily. So a species' gain of Bader electrons overstates what the hole draws from the slab, most of all where its atom is bonded to the surface. A bond here is a distance within about 0.4 Å of the sum of two covalent radii.", "scale": "The calculation gives only differences, so each functional is made to match one measured line of each element, which no shift depends on: Mo 3d5/2 at 227.9 eV from the Fermi level in molybdenum (as given by the X-Ray Data Booklet); C 1s at 290.84 eV in CH4 gas (as given by Wang and Chong, 2025); Ru 3d5/2 at 280 eV from the Fermi level in ruthenium (as given by the X-Ray Data Booklet).", "known_errors": "Our lab check was on faces of metals, clean and with atoms or small molecules. r²SCAN missed 19 measured shifts of the substrate's own top atoms by 0.07 eV on average, or 20% of their mean size (RPBE by 0.06 eV and PBEsol by 0.06 eV), and by 0.1 at most, and had the right sign in 15 of the 15 of 0.2 eV or more. It missed 34 binding energies by 0.20 eV on average, or 0.05% (RPBE by 0.26 eV and PBEsol by 0.27 eV), and by 0.7 at most. In a change of those from one species or surface to another it missed by 0.29 eV, or 23% of the changes' mean size. That met our own marks. It had no case like this one, with such a species on this sort of substrate, so these values' errors may be larger. A transition metal's own line in a compound is less sure: r²SCAN missed 6 measured shifts of Ti, Cr, Fe and Co between gases by 0.45 eV on average, or 18% (HSE06 by 0.30 eV). The scale of Mo is set in a metallic crystal, and carries over to other materials less well. On such scales r²SCAN's binding energies of gases were off from measurements by -0.1 to +0.1 eV for Sn, -1.2 to -0.3 eV for Ti, -1.1 to -0.3 eV for Cr, +0.3 to +0.4 eV for Fe and +0.2 to +0.9 eV for Co (at most 0.3%), and no other element was tested. A distance between such a line and another element's has that error too, and shifts between like compounds should be surer. On the molecules by which we chose the PAW files, r²SCAN's shifts differed on average from those of all-electron PySCF, whose whole core relaxes, by 0.17 eV for Mo (3%; 4 molecules; 0.04 eV in the final-state part alone), 0.05 eV for C (1%; 10 molecules; 0.03 eV in the final-state part alone) and 0.34 eV for Ru (5%; 3 molecules; 0.07 eV in the final-state part alone). In tests on Al, Cu or Ru, a line moved by 0.02 eV on average and 0.07 at most with the holes twice as far apart, at the same coverage (6 holes, in PBEsol); by 0.01 eV on average and 0.02 at most with a finer k-mesh (6 holes, in PBEsol); by 0.04 eV on average and 0.14 at most with a cutoff of 600 eV and exact projectors (6 holes, in r²SCAN). At the top of a tall species the holes' distance moved one by 0.11 eV. No thicker slab of a metal was tested. No shift of a surface species from a free molecule was checked against measurements, and such a one also has the error of the face's vacuum level. The lines are for this coverage, and include the field of the species in the other cells. In three PBEsol tests outside metals, a quarter of the coverage moved a line by 0.14 to 0.37 eV, or 14 to 27% of the species' change to the vacuum level. A line also depends on its structure: bonds 0.02 Å shorter moved one molecule's Hf 4f by 0.22 eV.", "substrate": {"about": "Its own lines are of a hole in a supercell of 96 atoms of the bulk crystal, at the slab's calculated lattice. The scales' crystals have lattices of their own, so even a pure metal's line can differ a little from the one that sets its scale.", "binding_energy_eV": {"Ru 3d5/2": {"r²SCAN": 279.99, "RPBE": 280.0, "PBEsol": 279.99}}, "clean_face's_work_function_eV": {"r²SCAN": 5.05, "RPBE": 4.87, "PBEsol": 5.17}, "work_function_with_the_species_in_r²SCAN_eV": 3.23}, "lines": [{"line": "Mo 3d5/2", "atom": "Mo1", "which_is": "Mo in C12H10Mo, bonded to 10 C, and to 2 Ru of the surface", "atoms_like_it_with_itself": 1, "bond_lengths_ang": {"C": "2.23 to 2.42", "surface Ru": [2.62, 3.02]}, "height_over_the_clean_face's_outermost_heavy_atom_ang": 2.5, "binding_energy_eV": {"r²SCAN": 227.93, "RPBE": 227.96, "PBEsol": 227.97}, "shifts": [{"from": "free Mo(C6H6)2's Mo bonded to 12 C", "eV": {"r²SCAN": 0.56, "RPBE": 0.37, "PBEsol": 0.58}, "initial-state_part_in_r²SCAN_eV": 3.24, "final-state_part_in_r²SCAN_eV": -2.68}], "in_r²SCAN": {"bader_charge_without_and_with_the_hole_e": [1.15, 0.77], "species'_gain_of_bader_electrons_with_the_hole": 1.03, "correction_for_the_hole's_images_already_included_eV": 0.0}}, {"line": "C 1s", "atom": "C2", "which_is": "C in C12H10Mo, bonded to 2 C and Mo, and to 2 Ru of the surface", "atoms_like_it_with_itself": 2, "bond_lengths_ang": {"C": [1.43, 1.43], "Mo": [2.37], "surface Ru": [2.02, 2.48]}, "height_over_the_clean_face's_outermost_heavy_atom_ang": 1.8, "binding_energy_eV": {"r²SCAN": 284.06, "RPBE": 284.12, "PBEsol": 284.29}, "shifts": [{"from": "free Mo(C6H6)2's C bonded to H, 2 C and Mo", "eV": {"r²SCAN": -0.84, "RPBE": -0.9, "PBEsol": -0.61}, "initial-state_part_in_r²SCAN_eV": 1.81, "final-state_part_in_r²SCAN_eV": -2.65}], "in_r²SCAN": {"bader_charge_without_and_with_the_hole_e": [-0.28, -1.19], "species'_gain_of_bader_electrons_with_the_hole": 1.0, "range_of_the_like_atoms'_initial-state_shifts_from_this_one_eV": [0.0, 0.07], "correction_for_the_hole's_images_already_included_eV": 0.0}}, {"line": "C 1s", "atom": "C3", "which_is": "C in C12H10Mo, bonded to H and 2 C, and to 2 Ru of the surface", "atoms_like_it_with_itself": 1, "bond_lengths_ang": {"H": [1.19], "C": [1.44, 1.47], "surface Ru": [2.15, 2.25]}, "height_over_the_clean_face's_outermost_heavy_atom_ang": 1.8, "binding_energy_eV": {"r²SCAN": 284.73, "RPBE": 284.75, "PBEsol": 284.87}, "shifts": [{"from": "free Mo(C6H6)2's C bonded to H, 2 C and Mo", "eV": {"r²SCAN": -0.17, "RPBE": -0.26, "PBEsol": -0.04}, "initial-state_part_in_r²SCAN_eV": 2.42, "final-state_part_in_r²SCAN_eV": -2.59}], "in_r²SCAN": {"bader_charge_without_and_with_the_hole_e": [-0.26, -1.17], "species'_gain_of_bader_electrons_with_the_hole": 0.93, "correction_for_the_hole's_images_already_included_eV": 0.0}}, {"line": "C 1s", "atom": "C4", "which_is": "C in C12H10Mo, bonded to H and 2 C, and to Ru of the surface", "atoms_like_it_with_itself": 1, "bond_lengths_ang": {"H": [1.11], "C": [1.44, 1.46], "surface Ru": [2.17]}, "height_over_the_clean_face's_outermost_heavy_atom_ang": 2.2, "binding_energy_eV": {"r²SCAN": 284.33, "RPBE": 284.34, "PBEsol": 284.45}, "shifts": [{"from": "free Mo(C6H6)2's C bonded to H, 2 C and Mo", "eV": {"r²SCAN": -0.57, "RPBE": -0.68, "PBEsol": -0.46}, "initial-state_part_in_r²SCAN_eV": 1.92, "final-state_part_in_r²SCAN_eV": -2.49}], "in_r²SCAN": {"bader_charge_without_and_with_the_hole_e": [-0.09, -1.19], "species'_gain_of_bader_electrons_with_the_hole": 0.89, "correction_for_the_hole's_images_already_included_eV": 0.0}}, {"line": "C 1s", "atom": "C5", "which_is": "C in C12H10Mo, bonded to H, 2 C and Mo, and to Ru of the surface", "atoms_like_it_with_itself": 1, "bond_lengths_ang": {"H": [1.1], "C": [1.43, 1.47], "Mo": [2.42], "surface Ru": [2.5]}, "height_over_the_clean_face's_outermost_heavy_atom_ang": 2.4, "binding_energy_eV": {"r²SCAN": 284.12, "RPBE": 284.15, "PBEsol": 284.27}, "shifts": [{"from": "free Mo(C6H6)2's C bonded to H, 2 C and Mo", "eV": {"r²SCAN": -0.78, "RPBE": -0.86, "PBEsol": -0.63}, "initial-state_part_in_r²SCAN_eV": 1.78, "final-state_part_in_r²SCAN_eV": -2.56}], "in_r²SCAN": {"bader_charge_without_and_with_the_hole_e": [-0.22, -1.25], "species'_gain_of_bader_electrons_with_the_hole": 0.83, "correction_for_the_hole's_images_already_included_eV": 0.0}}, {"line": "C 1s", "atom": "C6", "which_is": "C in C12H10Mo, bonded to H, 2 C and Mo", "atoms_like_it_with_itself": 7, "bond_lengths_ang": {"H": [1.08], "C": [1.42, 1.43], "Mo": [2.23]}, "height_over_the_clean_face's_outermost_heavy_atom_ang": 3.7, "binding_energy_eV": {"r²SCAN": 284.68, "RPBE": 284.68, "PBEsol": 284.78}, "shifts": [{"from": "free Mo(C6H6)2's C bonded to H, 2 C and Mo", "eV": {"r²SCAN": -0.22, "RPBE": -0.34, "PBEsol": -0.13}, "initial-state_part_in_r²SCAN_eV": 1.87, "final-state_part_in_r²SCAN_eV": -2.09}], "in_r²SCAN": {"bader_charge_without_and_with_the_hole_e": [-0.18, -1.26], "species'_gain_of_bader_electrons_with_the_hole": 0.89, "range_of_the_like_atoms'_initial-state_shifts_from_this_one_eV": [-0.17, 0.26], "correction_for_the_hole's_images_already_included_eV": -0.02}}, {"line": "Ru 3d5/2", "atom": "Ru7", "which_is": "surface Ru bonded to 9 Ru, and to 2 C and Mo of the species", "atoms_like_it_with_itself": 2, "bond_lengths_ang": {"Ru": "2.69 to 2.81", "species C": [2.17, 2.25], "species Mo": [3.02]}, "height_over_the_clean_face's_outermost_heavy_atom_ang": 0.2, "binding_energy_eV": {"r²SCAN": 279.75, "RPBE": 279.78, "PBEsol": 279.79}, "shifts": [{"from": "the substrate's own line", "eV": {"r²SCAN": -0.25, "RPBE": -0.22, "PBEsol": -0.2}, "initial-state_part_in_r²SCAN_eV": -0.26, "final-state_part_in_r²SCAN_eV": 0.01}], "in_r²SCAN": {"bader_charge_without_and_with_the_hole_e": [0.04, -0.23], "range_of_the_like_atoms'_initial-state_shifts_from_this_one_eV": [0.0, 0.12], "correction_for_the_hole's_images_already_included_eV": 0.0}}, {"line": "Ru 3d5/2", "atom": "Ru8", "which_is": "surface Ru bonded to H and 9 Ru", "atoms_like_it_with_itself": 4, "bond_lengths_ang": {"H": [1.92], "Ru": "2.57 to 2.77"}, "height_over_the_clean_face's_outermost_heavy_atom_ang": 0.0, "binding_energy_eV": {"r²SCAN": 279.65, "RPBE": 279.66, "PBEsol": 279.67}, "shifts": [{"from": "the substrate's own line", "eV": {"r²SCAN": -0.34, "RPBE": -0.33, "PBEsol": -0.32}, "initial-state_part_in_r²SCAN_eV": -0.28, "final-state_part_in_r²SCAN_eV": -0.06}], "in_r²SCAN": {"bader_charge_without_and_with_the_hole_e": [0.01, -0.27], "range_of_the_like_atoms'_initial-state_shifts_from_this_one_eV": [-0.05, 0.03], "correction_for_the_hole's_images_already_included_eV": 0.0}}, {"line": "Ru 3d5/2", "atom": "Ru9", "which_is": "surface Ru bonded to H and 9 Ru, and to C of the species", "atoms_like_it_with_itself": 3, "bond_lengths_ang": {"H": [1.82], "Ru": "2.62 to 2.77", "species C": [2.08]}, "height_over_the_clean_face's_outermost_heavy_atom_ang": 0.1, "binding_energy_eV": {"r²SCAN": 279.82, "RPBE": 279.83, "PBEsol": 279.82}, "shifts": [{"from": "the substrate's own line", "eV": {"r²SCAN": -0.17, "RPBE": -0.16, "PBEsol": -0.17}, "initial-state_part_in_r²SCAN_eV": -0.19, "final-state_part_in_r²SCAN_eV": 0.02}], "in_r²SCAN": {"bader_charge_without_and_with_the_hole_e": [0.17, -0.15], "range_of_the_like_atoms'_initial-state_shifts_from_this_one_eV": [-0.02, 0.05], "correction_for_the_hole's_images_already_included_eV": 0.0}}, {"line": "Ru 3d5/2", "atom": "Ru10", "which_is": "surface Ru bonded to 9 Ru, and to C of the species", "atoms_like_it_with_itself": 1, "bond_lengths_ang": {"Ru": "2.59 to 2.80", "species C": [2.5]}, "height_over_the_clean_face's_outermost_heavy_atom_ang": 0.1, "binding_energy_eV": {"r²SCAN": 279.65, "RPBE": 279.67, "PBEsol": 279.7}, "shifts": [{"from": "the substrate's own line", "eV": {"r²SCAN": -0.34, "RPBE": -0.32, "PBEsol": -0.29}, "initial-state_part_in_r²SCAN_eV": -0.27, "final-state_part_in_r²SCAN_eV": -0.07}], "in_r²SCAN": {"bader_charge_without_and_with_the_hole_e": [0.05, -0.22], "correction_for_the_hole's_images_already_included_eV": 0.0}}], "agreement_of_the_functionals": {"shifts_whose_sign_they_agree_on": 9, "shifts_whose_sign_they_disagree_on": 0, "other_shifts_within_0.1_eV_of_zero_in_one_or_more": 1, "their_mean_span": "0.15 eV, or 36% of the shifts' mean size"}, "clean_face's_top_atoms'_binding_energies_in_r²SCAN_eV": ["Ru bonded to 9 Ru, 0.0 Å deep: 279.65", "Ru bonded to 12 Ru, 2.0 Å deep: 280.16"], "structure": {"about": "In Å, with z along the outward normal. The atoms with lines are numbered, and the rest of the species and the slab's nearest atoms follow.", "cell_ang": [[10.788, 0.0, 0.0], [-5.394, 9.343, 0.0], [0.0, 0.0, 22.0]], "atoms": ["Mo1 0.00 0.00 0.00", "C2 0.51 -2.20 -0.70", "C3 0.06 2.96 -0.70", "C4 1.40 2.60 -0.32", "C5 -1.03 2.18 -0.10", "C6 -0.86 1.65 1.22", "Ru7 1.06 1.69 -2.26", "Ru8 -4.37 -2.99 -2.50", "Ru9 -1.66 -2.99 -2.42", "Ru10 -1.66 1.60 -2.44", "C 1.29 -1.81 0.43", "C -0.91 -2.08 -0.71", "C -1.58 -1.56 0.46", "C -0.82 -1.41 1.64", "C 0.58 -1.50 1.63", "H 2.37 -1.89 0.42", "H -2.66 -1.44 0.47", "H -1.31 -1.09 2.55", "H 1.14 -1.28 2.53", "C 0.47 1.47 1.68", "C 1.53 1.64 0.78", "H -2.06 2.48 -0.36", "H -1.71 1.48 1.87", "H 0.64 1.05 2.66", "H 2.53 1.33 1.07", "H 2.18 3.39 -0.34", "H -0.11 4.14 -0.70", "Ru -0.32 4.05 -2.51", "H -2.98 -3.76 -1.43", "Ru 1.10 -3.03 -2.45", "Ru 2.45 3.98 -2.50", "Ru -0.31 -0.71 -2.51", "Ru -5.70 -2.25 -4.57", "Ru -3.00 -2.26 -4.55", "H -4.33 4.74 -1.45", "Ru -1.64 0.09 -4.55", "Ru -4.34 -4.58 -4.57", "Ru -2.99 2.41 -4.55", "Ru -3.04 -0.66 -2.52", "Ru -0.30 2.41 -4.56", "Ru -7.02 -3.02 -2.52", "Ru -5.70 -0.70 -2.51", "Ru -0.31 -2.28 -4.59", "Ru -1.66 -4.59 -4.56", "Ru -4.37 1.63 -2.51", "Ru 2.37 2.40 -4.54", "Ru 2.41 -0.67 -2.49", "Ru 3.78 1.66 -2.51", "Ru -3.01 3.99 -2.51", "Ru -0.31 -5.40 -2.50", "Ru 1.05 0.09 -4.57"]}, "run_times": ["the ground state of a slab in VASP, in PBEsol and then RPBE and then r²SCAN (89 atoms): 1,659 s on 16 vCPUs (AMD EPYC).", "a core hole of a slab in VASP, in PBEsol and then RPBE and then r²SCAN, 10 runs (89 atoms): 1,307 to 3,094 s each on 16 vCPUs (AMD EPYC, Intel Xeon)."]}